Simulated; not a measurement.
{"formula": "MoN", "space_group": "P6_3mc", "property": "electric field gradients and quadrupole couplings", "method": {"name": "r²SCAN", "program": "dft", "known_error": "In our tests on 74 crystals, 83 quadrupole couplings of various elements lay typically 10% from the measured ones, and within 25% four times in five, though small ones can be far off."}, "notes": ["The gradients are for atoms at rest. Vzz is the tensor's principal value of largest size. A coupling is the size of eQVzz/h, for the isotope's tabulated quadrupole moment Q (Stone, IAEA, INDC(NDS)-0833, 2021). A site's number counts its element's sites in the structure's order."], "caution": "Some of these results are doubtful; see the notes after them.", "values": {"sites": {"Mo1": {"Vzz_1e21_V_per_m2": -1.29, "asymmetry": 0.0, "isotope": "95Mo", "quadrupole_coupling_size_MHz": 0.685, "highest_NQR_line_MHz": 0.206}, "Mo2": {"Vzz_1e21_V_per_m2": -1.41, "asymmetry": 0.1, "isotope": "95Mo", "quadrupole_coupling_size_MHz": 0.752, "highest_NQR_line_MHz": 0.225}, "N1": {"Vzz_1e21_V_per_m2": 0.69, "asymmetry": 0.0, "Vzz_axis": "along c", "isotope": "14N", "quadrupole_coupling_size_MHz": 0.341, "highest_NQR_line_MHz": 0.256}, "N2": {"Vzz_1e21_V_per_m2": 0.66, "asymmetry": 0.6, "Vzz_axis": "at 60° to its shortest bond (to Mo)", "isotope": "14N", "quadrupole_coupling_size_MHz": 0.324, "highest_NQR_line_MHz": 0.292}}}, "structure": {"cell": {"a": 5.737, "c": 5.638}, "sites": [["Mo", "2a", 0, 0, 0], ["Mo", "6c", 0.4858, 0.5142, 0.0066], ["N", "2b", "1/3", "2/3", 0.7312], ["N", "6c", 0.1665, 0.8335, 0.2628]], "relaxed_in": "r²SCAN", "starting_structure": "a measured one from the Crystallography Open Database"}, "ground_state": {"method": "r²SCAN", "program": "dft", "energy_above_hull_meV_per_atom": 33, "magnetic_order": "none"}, "notes_on_the_results": {"notes": ["By Löwdin's projections, N1's p orbital along the axis of Vzz holds 1.38 electrons, and the two across it 1.39 each on average; N2's p orbital along the axis of Vzz holds 1.39 electrons, and the two across it 1.38 each on average. These counts move charge from anions to cations, so they compare only between sites with like neighbours, and to about 0.03 electron. So small an imbalance says little about the gradient.", "At Mo1 and Mo2, a coarser mesh of k-points may change the gradient by up to a quarter, or by 0.04 × 10²¹ V/m² where it is small."]}, "run_times": {"this_property": ["r²SCAN single point with electric field gradients (16 atoms, 11×11×11 k-mesh): 13 s on 16 vCPUs (AMD EPYC).", "r²SCAN single point with electric field gradients (16 atoms, 9×9×9 k-mesh): 17 s on 4 vCPUs (AMD EPYC).", "r²SCAN single point (16 atoms, 9×9×9 k-mesh): 36 s on 4 vCPUs (Intel Xeon).", "Together these used 7.0 vCPU-minutes."]}}